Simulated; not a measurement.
{"formula": "LaPd6Sn4", "space_group": "P-6m2", "property": "orbital make-up of the electronic states", "method": {"name": "r²SCAN, with Löwdin's projections of the states", "program": "our DFT code", "known_error": "In our tests on 61 crystals, our DFT code and VASP agreed within 0.05 eV on a centre and 1 point on a share nine times in ten, but another choice of orbitals often changes a share by 10 to 60% of itself, and typically moves a centre by 0.1 eV, or by 0.3 for an early metal's d and 0.7 for a metal's p."}, "notes": ["Our DFT code projects the states on free atoms' orbitals, made orthogonal by Löwdin's method, and our own script averages over energy, so counts and shares are approximate.", "A shell's centre is the mean energy of the middle 80% of its filled states, over all its element's atoms, and its marks are the means around their 10% and 90% points. Its count includes its share of the bonds, so a formally empty shell has one too.", "Energies are from the Fermi level, and states are counted down to −12 eV, or −17 for La 5d, Sn 5s and Sn 5p. A shell may have gaps between its marks, so its centre is a mean and needn't be a level. Weight in a distant band can pull a mark far out, and the centre too.", "Densities of states are of both spins, and are converged to about 5%, except beside narrow peaks and in dips. Those at the Fermi level are averaged over about 0.1 eV, so beside a steep edge they take in its tail.", "The rest of the states lies in shells that aren't named, such as most elements' outer s, or in no orbital, as between the atoms. Most metals' empty p shells aren't projected on, so their neighbours' counts and shares take in part of that weight.", "The d shell of La is wide enough to take in part of the neighbours' states, so its weight in the filled states and at the Fermi level can be too high.", "The f shell of La is empty in the free atom, so its count is mixed in from other states, and its weight in the filled states and at the Fermi level depends much on the projection.", "These states are calculated without spin–orbit coupling, which would split Sn 5p."], "values": {"filled_shells": {"La 5d": {"electrons_per_atom": 2.1, "centre_eV": -2.45, "lower_mark_eV": -6.8, "upper_mark_eV": -0.3}, "La 4f": {"electrons_per_atom": 0.2, "centre_eV": -2.04, "lower_mark_eV": -5.0, "upper_mark_eV": -0.3}, "Pd 4d": {"electrons_per_atom": 9.3, "centre_eV": -3.3, "lower_mark_eV": -4.8, "upper_mark_eV": -1.9}, "Sn 5s": {"electrons_per_atom": 1.4, "centre_eV": -7.97, "lower_mark_eV": -9.9, "upper_mark_eV": -2.5}, "Sn 5p": {"electrons_per_atom": 2.6, "centre_eV": -3.48, "lower_mark_eV": -6.0, "upper_mark_eV": -0.6}}, "states_at_the_fermi_level_per_eV_per_atom": 0.52, "mean_states_per_eV_per_atom_in_ranges_from_the_fermi_level": {"−1.5 to 0 eV": 0.43, "−0.3 to 0 eV": 0.38, "0 to 0.3 eV": 0.56, "0 to 1.5 eV": 0.42}, "shares_at_the_fermi_level_percent": {"Sn 5p": 35, "Pd 4d": 32, "La 5d": 19, "Sn 5s": 3, "La 4f": 1, "the rest": 9}, "states_at_the_fermi_level_per_eV_per_atom_of_its_element": {"La 5d": 1.07, "La 4f": 0.073, "Pd 4d": 0.3, "Sn 5s": 0.049, "Sn 5p": 0.5}}, "structure": {"cell": {"a": 7.632, "c": 4.26}, "sites": [["La", "1a", 0, 0, 0], ["Pd", "3j", 0.5375, 0.4625, 0], ["Pd", "3k", 0.2038, 0.7962, 0.5], ["Sn", "1c", "1/3", "2/3", 0], ["Sn", "3k", 0.8058, 0.1942, 0.5]], "relaxed_in": "r²SCAN", "starting_structure": "a calculated one from the Alexandria database"}, "ground_state": {"method": "r²SCAN", "program": "our DFT code", "energy_above_hull_meV_per_atom": 15, "magnetic_order": "none"}, "notes_on_the_results": {"notes": ["Within 1.5 eV of the Fermi level the density of states, per eV and atom and averaged over about 0.1 eV, is highest (0.65) at the upper end of that range. Within 1.5 eV of the Fermi level it is lowest (0.25) at +0.90 eV."]}, "run_times": {"this_property": ["Our DFT code, r²SCAN single point with density of states (11 atoms, 288 k-points, 1,600-point k-mesh for the density of states): 35 s on 16 vCPUs (AMD EPYC)."]}}